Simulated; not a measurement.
{"formula": "MnSi(BO3)2", "space_group": "R-3", "property": "orbital make-up of the electronic states", "method": {"name": "r²SCAN+U (U = 1.7 eV on Mn), with Löwdin's projections of the states", "program": "our DFT code", "known_error": "In our tests on eleven compounds of Cr to Ni, VASP's U, which acts on other orbitals than our DFT code's, gave the d states 1 to 9 points more of the valence edge, in one made the lowest empty state another band's, and moved the d states' centre up by up to 0.4 eV and the anion's p down by up to 0.6 in the five where those were compared, while another choice of orbitals often changes a share by 10 to 60% of itself."}, "notes": ["Our DFT code projects the states on free atoms' orbitals, made orthogonal by Löwdin's method, and our own script averages over energy, so counts and shares are approximate.", "A shell's centre is the mean energy of the middle 80% of its filled states, over all its element's atoms, and its marks are the means around their 10% and 90% points. Its count includes its share of the bonds, so a formally empty shell has one too.", "What a shell has below the lowest energy that is counted, as in the 2s bands of N, O and F, is left out, so its count can be short.", "Energies are from the valence-band top, and states are counted down to −12 eV. A shell may have gaps between its marks, so its centre is a mean and needn't be a level. Weight in a distant band can pull a mark far out, and the centre too.", "The U lowers the filled states of the shell that it acts on and raises the empty ones, so these figures depend on its size.", "The shares of the highest filled and the lowest empty state are means over any states that are degenerate with them. Those within 0.3 eV can differ, since a flatter band nearby can outweigh that state.", "The rest of the states lies in shells that aren't named, such as most elements' outer s, or in no orbital, as between the atoms. Most metals' empty p shells aren't projected on, so their neighbours' counts and shares take in part of that weight.", "The remaining notes are on the crystal's structure and ground state.", "In our tests on oxides of divalent Mn or Ni, the gap in r²SCAN with a U was mostly too narrow, by up to 1.8 eV.", "r²SCAN+U can choose the wrong magnetic order, or give one to a crystal that really has none."], "values": {"filled_shells": {"Mn 3d": {"electrons_per_atom": 5.2, "centre_eV": -1.95, "lower_mark_eV": -4.4, "upper_mark_eV": -0.1}, "Si 3p": {"electrons_per_atom": 1.0, "centre_eV": -6.97, "lower_mark_eV": -8.4, "upper_mark_eV": -3.8}, "B 2p": {"electrons_per_atom": 1.0, "centre_eV": -5.94, "lower_mark_eV": -8.1, "upper_mark_eV": -2.8}, "O 2p": {"electrons_per_atom": 5.0, "centre_eV": -4.18, "lower_mark_eV": -8.0, "upper_mark_eV": -1.5}}, "shares_within_0.3_eV_of_the_valence_band_top_percent": {"Mn 3d": 55, "O 2p": 40, "B 2p": 1, "the rest": 4}, "shares_within_0.3_eV_of_the_conduction_band_bottom_percent": {"Mn 3d": 86, "B 2p": 6, "O 2p": 3, "Si 3p": 1, "the rest": 4}, "shares_of_the_highest_filled_state_percent": {"Mn 3d": 51, "O 2p": 45, "the rest": 4}, "shares_of_the_lowest_empty_state_percent": {"Mn 3d": 83, "B 2p": 9, "O 2p": 4, "Si 3p": 1, "the rest": 4}}, "structure": {"cell": {"a": 4.546, "c": 14.534}, "sites": [["Mn", "3a", 0, 0, 0], ["Si", "3b", 0, 0, 0.5], ["B", "6c", 0, 0, 0.2357], ["O", "18f", 0.0106, 0.3901, 0.9053]], "relaxed_in": "r²SCAN+U (U = 1.7 eV on Mn)", "starting_structure": "a calculated one from the Open Quantum Materials Database"}, "ground_state": {"method": "r²SCAN+U", "program": "our DFT code", "energy_above_hull_meV_per_atom": 59, "magnetic_order": "antiferromagnetic"}, "run_times": {"this_property": ["Our DFT code, r²SCAN+U single point with density of states (20 atoms, 120 k-points, 1,344-point k-mesh for the density of states, spin-polarised): 50 s on 16 vCPUs (AMD EPYC)."]}}